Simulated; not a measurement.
{"fragment": "CH2C(O)CHC(CH)O", "formula": "C5H4O2", "covered_by": "CO*, 6 in the cell, or 6.0 a nm²", "face": "Rh(111)", "about": "Part of a network of reactions for the thermal atomic layer deposition of Rh on itself. The slab was cut from the crystal at rev-vdW-DF2's lattice (a = 3.811 Å), and is 6.6 Å thick, with its lowest 50% of atoms held. In rev-vdW-DF2's tests of this slab with Cl, CO and an adatom, a finer k-mesh than the energies' moved an energy of adsorption by up to 0.01 eV (0.6%), a wider cell (where the site was the same) by 0.04 eV (2.1%), and more held layers by 0.06 eV (3.0%), where the percentages are of those energies' mean size. The clean slab has no moment in rev-vdW-DF2, but r²SCAN+rVV10 has a magnetic state that is 3 meV an atom lower, which isn't used.", "method": "Plane-wave PAW DFT in our DFT code. rev-vdW-DF2 made the structures and vibrations, from starts that learned potentials proposed, and r²SCAN+rVV10, optB88-vdW and RPBE are single points on those structures. optB88-vdW is close kin to rev-vdW-DF2, so their agreement shows little. RPBE has no dispersion, so it binds large fragments too weakly, to the slab and to each other. A star marks what is adsorbed. Energies are electronic, with no zero-point energy unless they say so. PET-MAD ran with D3 dispersion. The slab is Rh64, with its lowest 32 atoms held, in a cell of 1.01 nm² by 22.5 Å, with a dipole correction. Its k-mesh is 2×2 shifted for structures and 3×3 shifted for energies, which are extrapolated from a Gaussian smearing of 0.2 eV. Each energy had a search for lower electronic states. rev-vdW-DF2's also tested for a magnet, and the other methods have spin only where it found one. In a bond or a structure the slab's atoms are marked (s) and the layer's (l), and z is from the slab's highest atom under the layer alone. Atoms count as bonded within 1.22 times the sum of their covalent radii plus 0.1 Å, and hollows of different stacking aren't told apart. Wavenumbers are with the slab held still, so by the reduced mass the stretch of a bond to one of its atoms is too low, by up to about half where that atom is much the lighter. The layer is held still too, so the stretch of a heavy atom's bond to one of its light atoms can be several times too low. The layer's copies are spectators, and whatever the equation names is added to them. Every structure has that same count, which stay whole on the slab but are arranged anew, and its energy is taken against the layer alone, as its own search arranged it, which needn't be the lowest way. What is added can squeeze the spectators into the rest of a small cell, which can cost more than on a wide face at this coverage. Only a metal atom that is added, bare or in a complex, may bond to spectators, and not if one of its ligands is their like. Any other bond to one counts as another species, and so as another step. Whether such a layer would form, or last at a process's temperature, isn't tested here.", "the_layer_alone_in_rev-vdW-DF2": {"copies_by_their_bonds": {"C to 3 Rh": 6}}, "known_errors": ["Against 9 binding energies of H, O and small molecules on Ru, Rh and Ir, derived from measurements, the mean absolute error was 0.33 eV (29% of the mean size) in rev-vdW-DF2, 0.49 (43%) in r²SCAN+rVV10, 0.33 (29%) in optB88-vdW and 0.29 (25%) in RPBE. In rev-vdW-DF2, all of them were too strong. RPBE's error is mostly that of NH₃ and two alkanes, which it binds too weakly or not at all. In rev-vdW-DF2, 7 differences between them of over 0.2 eV (0.61 on average) were 25% off, and 100% had the right sign. So rev-vdW-DF2 missed our pass mark (0.2 eV and 25%, with differences under 50% off and 85% right in sign). Trends between faces are barely tested. No measured case had a halogen, a precursor or a large ligand, or was on Mo or a compound.", "That check is of clean faces. Among spectators only two values were checked, water's binding among O on Ru and CO's barrier to burning among O on Rh (with 0.44 of a layer, against the measured 0.5), and the mean absolute error was 0.18 eV (20% of the mean size) in rev-vdW-DF2, 0.33 (37%) in r²SCAN+rVV10, 0.18 (21%) in optB88-vdW and 0.27 (30%) in RPBE. These are too few for a pass.", "A lower arrangement may exist. A fragment that is no step's reactant has seldom had such a start.", "Of 161 random states and tops on covered faces, a search twice as long from another seed found one lower by over 0.1 eV for 29 (18%), by 1.12 eV at most, and only a higher one for 25. It found one for 1 of the 2 that had none.", "In 14 random cases with no spin in the narrower cells, VASP's r²SCAN+rVV10 gave the saddles' heights over their two ends within 0.008 eV of this program's on average (1.0% of their mean size), and 0.04 eV at worst."], "search": "The learned potential PET-MAD relaxed 56 starts, and then 32 changes to the lowest. Some were set aside, as it broke up (9 starts); it bonded to a spectator (1 start). Another learned potential relaxed the lowest again. DFT relaxed 5 of the proposed structures.", "reaction": "5 CH4(g) + 2 H2O(g) → CH2C(O)CHC(CH)O* + 10 H2(g)", "its_energy_eV": {"covered": {"rev-vdW-DF2": 5.93, "r²SCAN+rVV10": 6.37, "optB88-vdW": 5.76, "RPBE": 8.74, "range": "2.98 eV, 44% of their mean size (0.61 eV without RPBE)", "signs": "agree"}, "clean": {"rev-vdW-DF2": 5.54, "r²SCAN+rVV10": 6.03, "optB88-vdW": 5.47, "RPBE": 7.88}}, "rise_from_the_clean_face_eV": {"rev-vdW-DF2": 0.39, "r²SCAN+rVV10": 0.34, "optB88-vdW": 0.29, "RPBE": 0.86, "range": "0.57 eV, 121% of their mean size (0.10 eV without RPBE)", "signs": "agree"}, "in_rev-vdW-DF2": {"bonded": "C to 2 Rh; C to 1 Rh (×2); O to 1 Rh", "bonded_on_the_clean_face": "C to 2 Rh; C to 1 Rh (×2); O to 1 Rh", "bonds_to_the_slab_Å": {"C1–Rh(s)": [2.04, 2.07], "C5–Rh(s)": [2.1], "C8–Rh(s)": [2.15], "O11–Rh(s)": [2.05]}, "own_bonds_Å": {"C1–C3": 1.48, "C3–O4": 1.22, "C3–C5": 1.51, "C5–C7": 1.46, "C7–C8": 1.44, "C7–O11": 1.31}, "bader_charge_e": -0.49, "bader_charges_e": {"C1": -0.27, "C3": 1.0, "O4": -1.01, "C5": -0.12, "C7": 0.68, "C8": -0.1, "O11": -1.01}, "work_function_eV": {"the_layer_alone": 6.9, "with_it": 6.78}, "wavenumbers_cm-1": "57 120 158 185 287 300 334 351 382 429 499 541 579 646 678 745 792 839 895 925 981 996 1104 1151 1193 1287 1326 1420 1639 2934 3011 3020 3120", "to_the_nearest_spectators_Å": ["H9–O(l) 2.32", "H10–O(l) 2.82", "O11–C(l) 2.95"], "structure_Å": "C1 0.00 0.00 1.55; H2 -0.83 0.47 2.11; C3 1.07 -0.38 2.50; O4 1.05 0.00 3.66; C5 2.20 -1.26 2.02; H6 2.18 -2.26 2.48; C7 3.52 -0.63 2.01; C8 4.72 -1.43 2.09; H9 5.59 -0.92 2.49; H10 4.59 -2.45 2.46; O11 3.61 0.68 1.93; Rh(s) -0.47 -1.35 0.05; Rh(s) 0.78 0.94 -0.09; Rh(s) 2.21 -1.42 -0.08; Rh(s) 4.84 -1.43 -0.05; Rh(s) 3.53 0.93 -0.10; O(l) 7.57 0.28 2.50; O(l) 3.69 -5.12 2.50; C(l) 2.07 3.20 1.84"}, "run_times": ["a search for a fragment's layers with the learned potential PET-MAD (104 atoms): 1,546 s on 16 vCPUs (AMD EPYC).", "anneals by molecular dynamics, and relaxations with a learned potential, and not DFT (76 atoms): 81 s on one shared H100.", "relaxations with a learned potential, and not DFT, 2 runs (76 to 87 atoms): 2 to 3 s each on one shared H100.", "rev-vdW-DF2 relaxation of a slab in our DFT code, 9 runs (76 to 87 atoms): 43 to 215 s each on 16 vCPUs (AMD EPYC).", "rev-vdW-DF2 single point on a slab in our DFT code, with a search for lower electronic states, 4 runs (76 to 87 atoms): 33 to 343 s each on 16 vCPUs (AMD EPYC).", "a search for a fragment's poses with the learned potential PET-MAD (75 atoms): 247 s on 16 vCPUs (AMD EPYC).", "a search for a fragment's poses among spectators with the learned potential PET-MAD (87 atoms): 264 s on 16 vCPUs (AMD EPYC).", "r²SCAN+rVV10 single point on a slab in our DFT code, with a search for lower electronic states, 2 runs (76 to 87 atoms): 176 to 191 s each on 16 vCPUs (AMD EPYC).", "optB88-vdW single point on a slab in our DFT code, with a search for lower electronic states, 2 runs (76 to 87 atoms): 56 to 105 s each on 16 vCPUs (AMD EPYC, Intel Xeon).", "RPBE single point on a slab in our DFT code, with a search for lower electronic states, 2 runs (76 to 87 atoms): 45 to 110 s each on 16 vCPUs (AMD EPYC, Intel Xeon).", "rev-vdW-DF2 force constants of an adsorbate by finite differences in our DFT code, 2 runs (87 atoms): 702 to 1,456 s each on 16 vCPUs (Intel Xeon)."]}